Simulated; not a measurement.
{"compound": "Sn(iPr-amd)2", "formula": "C16H34N4Sn", "g_per_mol": 401.2, "ligands_with_charges_guessed_from_their_bond_lengths": {"iPr-amd": "CC(C)N=C(C)[N-]C(C)C, bound by 2 N"}, "crystal": "The start is a measured structure (at 100 K, Kim et al., 2014, doi:10.1021/cm403901y; COD 4001956). As it's used here, it's in Pbca and is made of molecules, with 8 C16H34N4Sn in a primitive cell.", "method": "Plane-wave PAW DFT in VASP 6.6.1, at 520 eV, without spin–orbit coupling. rev-vdW-DF2 relaxed the crystal, with its cell and in its starting symmetry unless a mode at Γ proved clearly unstable, and the free molecule. r²SCAN-D4, r²SCAN+rVV10 and, in all but the dearest crystals, PBE0-D4 are single points on those structures. The compound is taken to stay this crystal and to evaporate whole: melting, other crystal forms, the loss of a ligand and decomposition weren't calculated, so a value doesn't show that it can be sublimed. Each molecule is in a cube that keeps it over 9 Å from its images, with a dipole correction. The crystal's k-mesh is 2×1×1 for its energies, in a primitive cell of 12.5×15.0×20.5 Å, and repeats over at least 10.5 Å for its relaxation. PBE0's exact exchange is cut off at 7 Å in both phases. No larger or smaller molecule was tried in the vapour. Every method shares rev-vdW-DF2's harmonic vibrations. The crystal has no thermal expansion or disorder, which overstates the entropy of sublimation and the pressure. The gas is ideal, with one conformer and any mirror image. Above its melting point the real pressure is the liquid's, which is lower. The vibrations come from finite differences, of 0.015 Å in the gas and 0.015 Å in the crystal, in a cell of 440 atoms at one k-point, with Phonopy and no dipole–dipole correction. Imaginary modes count as real, and none as under 8 cm⁻¹. By our own approximation, each group that can turn has a weak further spring, so that its entropy tends to a free rotor's and doesn't grow without limit.", "known_errors": ["In a check against measurements, rev-vdW-DF2 met our marks for enthalpies and temperatures, but missed our mark for changes between like compounds. They're mostly halides, carbonyls, cyclopentadienyls and β-diketonates, with no amide or alkoxide. Some vibrations, single points and gases' shapes were redone after its first scores.", "On 69 measured crystals the enthalpy's mean error was 13% in rev-vdW-DF2, 13% in r²SCAN-D4, 19% in r²SCAN+rVV10 and 11% in PBE0-D4, with biases of +8%, +3%, +17% and +3%. Part of that is the measurements', as two of one compound differ by 13% on average, in the 39 that have several. In rev-vdW-DF2 the change between 92 like pairs was off by 14 kJ/mol (81% of its mean size), with the right sign in 40 of the 53 changes of 10 kJ/mol or more.", "On 29, the kelvins at which a measured pressure is reached were off by 8%, 12%, 8% and 12%, in that order of methods, and the pressures by a mean 1.0, 1.6, 1.0 and 1.7 powers of ten. For the 16 metal-organics, hypothetical packings included, log10 of the calculated pressure over the measured one averaged +1.2, +1.9, +0.1 and +2.4, and 9 M(acac)3's entropies of sublimation were 12 to 20% too high, which r²SCAN+rVV10's high enthalpies offset.", "Hypothetical packings were off by 24% in 25 enthalpies and 15% in 6 temperatures, in rev-vdW-DF2. The worst temperature, ZrBr4's, was off by -44%.", "A second DFT program, our DFT code, repeated 44 early crystals' static energies on the same structures. It differed by a mean 1.5% in r²SCAN+rVV10, but was always lower in rev-vdW-DF2: by 4 to 7% for compounds with carbon, and by up to 18% for halides.", "In small crystals, 680 eV (six tested) or finer grids (five) moved the static energies by 0.6% at most. Another 3 Å on the least vacuum and the mesh's least repeat (eleven) moved them by up to 0.3%, or 2% in SbI3. A larger cell for the vibrations moved six crystals' entropies by up to 1.6%, and their lowest optical modes by up to 7%, but in 39 whose first cell had forces of over 0.04 eV/Å it moved the entropy by up to 6%, and in 17 of those a low mode by 10 to 58%. ", "For a random 30 early molecules of over 35 atoms, a longer search of the gas's shapes, from another seed, gained at most 0.6 kJ/mol (0.3% of the static energy). "], "spin": {"net_unpaired_electrons": "0", "about": "No other spin of the crystal's own molecule was calculated."}, "sublimation": [{"change": "Sn(iPr-amd)2, crystal → Sn(iPr-amd)2, gas", "static_energy_kJ_per_mol": {"rev-vdW-DF2": 128.2, "r²SCAN-D4": 112.9, "r²SCAN+rVV10": 132.4, "PBE0-D4": 107.6, "range": "24.8 kJ/mol, 21% of their mean size"}, "enthalpy_at_298_K_kJ_per_mol": {"rev-vdW-DF2": 124.1, "r²SCAN-D4": 108.8, "r²SCAN+rVV10": 128.3, "PBE0-D4": 103.6, "range": "24.7 kJ/mol, 21% of their mean size"}, "entropy_at_298_K_and_1_bar_J_per_mol_K": 235, "zero_point_change_kJ_per_mol": -3.1}], "vapour_pressure_over_the_crystal": {"°C": [25, 100, 150, 200], "log10_Pa": {"r²SCAN-D4": [-1.8, 2.0, 3.8, 5.2], "r²SCAN+rVV10": [-5.2, -0.7, 1.4, 3.1], "PBE0-D4": [-0.9, 2.8, 5.8]}, "K_at_which_it_is_133_Pa_(1_Torr)": {"rev-vdW-DF2": 429, "r²SCAN-D4": 375, "r²SCAN+rVV10": 444, "PBE0-D4": 357, "range": "87 K, 22% of their mean size"}}, "parts_of_the_first_static_energy_kJ_per_mol": {"parting_the_rigid_molecules_in_rev-vdW-DF2": 133.4, "their_relaxing_in_the_gas_in_rev-vdW-DF2": -5.2, "the_D4_term_of_r²SCAN-D4": 77.1, "the_D4_term_of_PBE0-D4": 125.5}, "in_rev-vdW-DF2": {"mean_bonds_Å": {"measured": {"Sn–N": 2.291}, "relaxed_crystal": {"Sn–N": 2.324}, "gas": {"Sn–N": 2.329}}, "crystal": {"density_g_per_cm3": 1.391, "short_contacts_between_molecules_Å": {"H···H": 2.12, "C···H": 2.79, "C···C": 3.4, "Sn···C": 3.99}, "lowest_optical_modes_at_Γ_cm-1": "22 24 26 27 27 30 31 32 34 35 37 37", "space_group": "Pbca", "hall_symbol": "-P 2ac 2ab", "cell_Å_and_degrees": [12.505, 14.953, 20.484, 90.0, 90.0, 90.0], "fractional_sites": "Sn 0.2177 0.6802 0.3692; N 0.2783 0.5592 0.4372; N 0.3300 0.5747 0.3332; N 0.3399 0.7740 0.4102; N 0.3038 0.7941 0.3043; C 0.3294 0.5230 0.3869; C 0.3528 0.8255 0.3571; C 0.3819 0.4323 0.3887; C 0.4154 0.9119 0.3583; C 0.1447 0.5480 0.5237; C 0.3347 0.4993 0.5446; C 0.3488 0.5861 0.2143; C 0.5072 0.6117 0.2887; C 0.3366 0.7643 0.5298; C 0.5010 0.7190 0.4663; C 0.1915 0.8144 0.2075; C 0.3881 0.8507 0.2029; C 0.2452 0.5065 0.4937; C 0.4025 0.5600 0.2785; C 0.4045 0.7823 0.4691; C 0.2880 0.8488 0.2460; H 0.3714 0.3958 0.3425; H 0.3494 0.3907 0.4281; H 0.4685 0.4397 0.3972; H 0.3871 0.9583 0.3205; H 0.5009 0.8985 0.3491; H 0.4092 0.9457 0.4057; H 0.1159 0.5069 0.5648; H 0.0802 0.5533 0.4873; H 0.1611 0.6159 0.5422; H 0.3580 0.5666 0.5612; H 0.3082 0.4603 0.5874; H 0.4061 0.4667 0.5241; H 0.4039 0.5763 0.1729; H 0.3262 0.6571 0.2158; H 0.2760 0.5462 0.2057; H 0.5631 0.6009 0.2477; H 0.5469 0.5907 0.3343; H 0.4900 0.6839 0.2921; H 0.3852 0.7710 0.5744; H 0.3043 0.6959 0.5279; H 0.2687 0.8111 0.5331; H 0.5511 0.7262 0.5104; H 0.5509 0.7331 0.4231; H 0.4726 0.6493 0.4629; H 0.1767 0.8577 0.1649; H 0.1190 0.8131 0.2381; H 0.2051 0.7459 0.1894; H 0.4569 0.8783 0.2296; H 0.3744 0.8926 0.1595; H 0.4096 0.7828 0.1865; H 0.2241 0.4378 0.4782; H 0.4221 0.4878 0.2757; H 0.4353 0.8516 0.4728; H 0.2696 0.9189 0.2604"}, "gas": {"Sn(iPr-amd)2": {"search": "The learned potential OrbMol-v2 relaxed 40 shaken starts, with any groups turned, and no other isomer tried. DFT relaxed the shape that it has in the crystal's start, and the potential's lowest. They ended within 0.3 kJ/mol.", "ligand_atoms_at_bonding_distance": "Sn has 4 N", "dipole_D": 1.57, "symmetry_within_0.3_Å": {"symmetry_number": 2, "is_chiral": true}, "lowest_modes_cm-1": "43 49 55 56 63 69 71 88 92 92 97 105", "structure_Å": "Sn 0.261 0.399 0.951; N 1.905 0.942 -0.757; N 1.214 -1.143 -0.341; N -1.428 0.816 -0.437; N -1.834 -0.834 1.015; C 2.087 -0.353 -0.983; C -2.332 -0.021 0.092; C 3.170 -0.923 -1.869; C -3.779 -0.006 -0.345; C 2.845 3.070 -0.037; C 2.703 2.519 -2.496; C 0.955 -3.316 0.738; C -0.167 -2.825 -1.482; C -1.126 3.055 -1.362; C -1.024 1.007 -2.854; C -1.953 -1.708 3.285; C -3.009 -2.986 1.382; C 2.905 1.954 -1.083; C 1.057 -2.567 -0.592; C -1.662 1.643 -1.610; C -2.670 -1.595 1.937; H 3.752 -1.694 -1.341; H 3.859 -0.146 -2.218; H 2.721 -1.399 -2.756; H -4.394 -0.672 0.270; H -3.861 -0.340 -1.392; H -4.200 1.010 -0.290; H 3.595 3.847 -0.252; H 3.034 2.672 0.971; H 1.851 3.545 -0.033; H 1.720 3.008 -2.578; H 3.480 3.263 -2.734; H 2.744 1.721 -3.254; H 0.809 -4.396 0.575; H 0.100 -2.936 1.316; H 1.867 -3.172 1.337; H -0.296 -3.902 -1.677; H -0.058 -2.308 -2.449; H -1.072 -2.442 -0.987; H -1.269 3.694 -2.247; H -0.051 3.011 -1.137; H -1.639 3.521 -0.506; H -1.195 1.627 -3.749; H -1.449 0.007 -3.037; H 0.060 0.897 -2.699; H -2.563 -2.273 4.006; H -1.749 -0.711 3.704; H -0.989 -2.230 3.170; H -3.525 -2.913 0.412; H -3.660 -3.537 2.079; H -2.091 -3.574 1.229; H 3.924 1.518 -1.032; H 1.951 -2.945 -1.121; H -2.751 1.725 -1.788; H -3.624 -1.060 2.124"}}}, "run_times": ["r²SCAN single point on a molecule, to choose its spin, in VASP (55 atoms): 69 s on 16 vCPUs (AMD EPYC).", "rev-vdW-DF2 relaxation of a crystal and its cell in VASP (440 atoms): 3,545 s on 32 vCPUs (AMD EPYC).", "rev-vdW-DF2 force constants of a crystal by finite differences in VASP, 42 runs (440 atoms): 2,104 to 7,232 s each on 32 vCPUs (AMD EPYC, Intel Xeon).", "phonons and free energies from the force constants, in Phonopy (440 atoms): 53 s on 4 vCPUs (AMD EPYC).", "single points on a crystal, up to r²SCAN+rVV10, in VASP (440 atoms): 2,470 s on 32 vCPUs (Intel Xeon).", "single points on a crystal, up to PBE0, in VASP (440 atoms): 13,305 s on 32 vCPUs (AMD EPYC).", "rev-vdW-DF2 single point on a molecule in its crystal's shape, in VASP (55 atoms): 141 s on 16 vCPUs (AMD EPYC).", "a search of a molecule's shapes, with the learned potential OrbMol-v2 (55 atoms): 203 s on 8 vCPUs (AMD EPYC).", "rev-vdW-DF2 relaxation of a molecule in VASP, 2 runs (55 atoms): 567 to 692 s each on 16 vCPUs (AMD EPYC).", "rev-vdW-DF2 force constants of a molecule by finite differences in VASP, 5 runs (55 atoms): 1,722 to 2,729 s each on 16 vCPUs (AMD EPYC).", "single points on a molecule, up to r²SCAN+rVV10, in VASP (55 atoms): 461 s on 16 vCPUs (AMD EPYC).", "single points on a molecule, up to PBE0, in VASP (55 atoms): 725 s on 16 vCPUs (AMD EPYC)."]}